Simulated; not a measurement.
{"what": "Modifying a surface, as before an etch: added S, on bare 4H-SiC(11-20)", "coverage": "8 S atoms in the cell, which is 7.5 per nm², or 4 for each (1×1) cell of the unreconstructed face", "series": "The coverage changes, through 1, 4, 8 and 16 in the cell.", "method": "Plane-wave PAW DFT in our DFT code, with a smooth cutoff centred on 570 eV, a Γ-centred 3×3 mesh, a dipole correction, and Gaussian smearing of 0.02 eV, extrapolated to zero. Slabs and gases were relaxed in r²SCAN+rVV10. RPBE, rev-vdW-DF2 and HSE06 are single points on the r²SCAN+rVV10 structures and lattice, and of those only rev-vdW-DF2 has dispersion. The cell keeps the untreated lattice, so a modified layer can be strained. Energies have no zero-point, thermal or spin–orbit terms, and none is a barrier. Each slab's energy had a search for lower electronic states, spin-polarised ones included (a lighter one in HSE06). Each gas is the lowest of a few shapes, in each functional's own lowest spin, which needn't be the measured ground state.", "starting_surface": "C₅₆Si₅₆, over 107.2 Å². The slab was cut from the bulk crystal, with 7 atomic layers and a bare, relaxed back. The lowest 3 are held. The best arrangements from annealing with the learned potential PET-MAD-S were at most 0.01 eV lower in DFT.", "search": "Basin hopping with short anneals, on the learned potentials PET-MAD-XS and PET-MAD-S (1.6), which have no spin, tried 7,973 structures, with the added atoms on the surface, in its bonds and beneath it. The lowest structures at a lower coverage (repeated at other sites), at a neighbouring coverage (after a further search) and with other added elements were also tried here, first on a learned potential. The surface's own atoms could move, but none was added or lost. A structure didn't count if a molecule had come off, if two like added atoms had bonded, if one lay among the held atoms, or if it stood over 6 Å above the starting top. DFT calculated 16 of them and relaxed 2, with PET-MAD-S choosing the optimiser's steps. The lowest in this cell needn't be the real surface's form, nor one that it can reach.", "known_errors": "This kind's check against measurements passed for structures, and missed for energies and levels. In r²SCAN+rVV10, 25 bond lengths of adatoms on metals, Si and Ge were off by a mean 1.3% (0.03 Å), and the commonest site was right in all 30 layers, though for I on Ni(100) the lowest structure was a rebuilt one, and not the measured overlayer. It overbound H, O, Cl and I on metals by a mean 12% of the bond to the free atom (0.41 eV in 14 cases, against a mark of 8%), and by 28% in the four with a halogen. On those 14, rev-vdW-DF2 erred by 12% and RPBE by 5%. They take the lowest calculated coverage, which can be below the measured one. In r²SCAN+rVV10, eight changes of a work function, ionisation energy or electron affinity were off by a mean 38% (0.51 eV, against a mark of 25%), and 11 of 12 measured signs were right. The largest error was 87% (2.6 eV), for O on diamond, where the search found a rebuilt layer that the real surface needn't have. No binding energy was checked on a semiconductor. Against nine measured enthalpies of reactions among main-group gases, the bare electronic energies were off by a mean 2% (0.16 eV) in r²SCAN+rVV10, 8% in RPBE, 5% in rev-vdW-DF2 and 2% in HSE06. Against four of tungsten's fluorides, which also lack spin–orbit coupling, r²SCAN+rVV10 overbound by a mean 7% (0.9 eV). Removal energies haven't been checked against measurements, and aren't etch rates. They can jump by several eV between coverages, with how well the hole heals. Of about 1,600 whose remaining atoms another calculation also reached, a fifth were over 10% lower with the rest in its lowest known form. RPBE's removal energies can be far below the others'. In one test each on Si, TiN and HfO₂, relaxing the slabs in RPBE at its own volume raised them by 1, 5 and 19% (up to 0.65 eV), which closed under a fifth of that difference. A second search, twice as hard and from another seed, ended over 0.05 eV a cell above or below the first in 3 of 78 plain overlayers, and in 33 of 76 rebuilt layers. Those 33 differed by a median 3% of the mean reaction energy (0.04 eV), and four by over 10%. On the same structures and one k-point, VASP differed from our DFT code by a mean 0.7% in both 173 reaction energies (0.01 eV) and 100 removal energies (0.03 eV).", "lowest_structure_in_r²SCAN+rVV10": "The added atoms lie on the surface, and break none of its back bonds.", "reaction_energies_eV (negative is downhill)": [{"reaction": "1/2 S₂(g) → S(surface)", "mean_from_the_starting_surface": {"r²SCAN+rVV10": -2.19, "RPBE": -1.74, "rev-vdW-DF2": -2.25, "HSE06": -2.04}, "methods_on_its_sign": "they agree", "mean_from_4_to_8_in_the_cell": {"r²SCAN+rVV10": -2.02, "RPBE": -1.53, "rev-vdW-DF2": -2.09, "HSE06": -1.87}}, {"reaction": "S(g) → S(surface)", "mean_from_the_starting_surface": {"r²SCAN+rVV10": -4.61, "RPBE": -4.08, "rev-vdW-DF2": -4.71, "HSE06": -4.37}, "methods_on_its_sign": "they agree"}, {"reaction": "H₂S(g) → S(surface) + H₂(g)", "mean_from_the_starting_surface": {"r²SCAN+rVV10": -1.37, "RPBE": -0.98, "rev-vdW-DF2": -1.48, "HSE06": -1.1}, "methods_on_its_sign": "they agree"}], "taking_off_an_atom": {"about": "The energy to take one atom of the surface into the gas, alone or with ligands from within 5 Å. PET-MAD-S ranked up to 12 unlike atoms that have enough within that reach, mostly with only their own and the nearest others, and DFT relaxed what the easiest of those left behind. That had no further search, so each value is an upper bound on its reaction's energy in this cell. A lone atom was taken from a modified site. Bonds and moves are net changes, since a like atom can drop into the hole. Only these products were tried.", "from_this_surface": [{"leaves_as": "Si(g)", "its_unpaired_electrons_in_r²SCAN+rVV10": 2, "energy_eV": {"r²SCAN+rVV10": 8.15, "RPBE": 7.3, "rev-vdW-DF2": 7.87, "HSE06": 7.89}, "methods_on_the_sign": "they agree", "bonds_cut": {"C–Si": 3, "Si–S": 1}, "net_bonds_gained_by_the_rest": {"C–S": 2}, "atoms_tried": 2, "largest_move_of_the_rest_Å": 3.01}, {"leaves_as": "SiS(g)", "its_unpaired_electrons_in_r²SCAN+rVV10": 0, "energy_eV": {"r²SCAN+rVV10": 5.91, "RPBE": 4.3, "rev-vdW-DF2": 5.49, "HSE06": 5.45}, "methods_on_the_sign": "they agree", "bonds_cut": {"C–Si": 3, "C–S": 1}, "net_bonds_gained_by_the_rest": {"C–C": 1, "C–S": 1}, "its_ligands": "It had 1 of its 1 ligand already.", "atoms_tried": 4, "largest_move_of_the_rest_Å": 1.98}, {"leaves_as": "CS₂(g)", "its_unpaired_electrons_in_r²SCAN+rVV10": 0, "energy_eV": {"r²SCAN+rVV10": 4.47, "RPBE": 2.73, "rev-vdW-DF2": 4.25, "HSE06": 4.07}, "methods_on_the_sign": "they agree", "bonds_cut": {"C–Si": 3, "Si–S": 2, "C–S": 1}, "net_bonds_gained_by_the_rest": {"Si–Si": 1}, "its_ligands": "It had 1 of its 2 ligands, and took 1 from other atoms.", "atoms_tried": 4, "largest_move_of_the_rest_Å": 0.8}], "from_the_starting_surface": [{"leaves_as": "Si(g)", "its_unpaired_electrons_in_r²SCAN+rVV10": 2, "energy_eV": {"r²SCAN+rVV10": 7.31, "RPBE": 6.17, "rev-vdW-DF2": 6.78, "HSE06": 7.17}, "methods_on_the_sign": "they agree", "bonds_cut": {"C–Si": 3}, "net_bonds_gained_by_the_rest": {"C–C": 2, "C–Si": -2}, "atoms_tried": 3, "largest_move_of_the_rest_Å": 2.42, "with_the_rest_in_its_lowest_known_form": {"about": "Another calculation reached a lower structure of the remaining atoms, by taking SiS off the surface with added S (1 in the cell). Getting there from this one may take several hops, which weren't calculated.", "energy_eV": {"r²SCAN+rVV10": 7.08, "RPBE": 5.91, "rev-vdW-DF2": 6.54, "HSE06": 6.98}}}]}, "the_modified_layer": {"about": "All in r²SCAN+rVV10, as means over each group. For the surface's own atoms, two numbers are the values before and after the modification. Bonds are judged by distance. A back bond joins two of the starting surface's atoms, other than H and terminal groups, and counts as broken once it's 25% longer or another atom has gone into it. ICOHP (more negative for a stronger covalent bond, and not a bond energy) and the bond order ICOBI come from our DFT code's own, still provisional projection, and compare only between bonds of the same elements. Bader's charges are left out where their basins are in doubt. Löwdin's depend on the projection, and show only trends.", "added_atoms": [{"atoms": "8 S, bonded to 1 C and 1 Si", "height_over_those_Å": 1.21, "Bader_charge_e": -0.56, "Löwdin_charge_e": -0.03, "S–Si": {"length_Å": 2.344, "range_Å": [2.31, 2.38], "ICOHP_eV": -4.67, "ICOBI": 0.72}, "S–C": {"length_Å": 1.863, "ICOHP_eV": -7.1, "ICOBI": 0.96}}], "lowest_and_highest_added_atom_over_the_starting_top_Å": [1.24, 1.24], "mean_distance_to_the_nearest_like_added_atom_Å": {"S": 3.08}, "the_surface's_atoms": [{"atoms": "8 C, bonded to 1 S of the added atoms", "rise_Å": 0.06, "Bader_charge_e": [-2.76, -2.02], "change_of_Löwdin_charge_e": 0.26, "back_bonds_an_atom": {"before": 3.0, "kept": 3.0}, "kept_back_bonds": {"to": "Si", "length_Å": [1.793, 1.951], "ICOHP_eV": [-8.61, -6.6], "ICOBI": [1.032, 0.804]}}, {"atoms": "8 Si, bonded to 1 S of the added atoms", "rise_Å": 0.3, "Bader_charge_e": [2.75, 2.58], "change_of_Löwdin_charge_e": -0.22, "back_bonds_an_atom": {"before": 3.0, "kept": 3.0}, "kept_back_bonds": {"to": "C", "length_Å": [1.792, 1.943], "ICOHP_eV": [-8.54, -6.53], "ICOBI": [1.036, 0.808]}}], "broken_back_bonds_in_the_cell": 0}, "levels_eV": {"about": "The edges are the highest filled and lowest empty levels on the mesh, from the vacuum over the top face. The whole slab's are often states of its untreated back, so the upper half's take only levels with a third or more of their weight above about the starting slab's middle, and can jump by 1 eV or more as a level crosses that share. They are a thin slab's, which may be surface states, and aren't the bulk's ionisation energy or electron affinity.", "edges": {"r²SCAN+rVV10": {"before": {"whole_slab": [-5.64, -4.63], "upper_half": [-5.64, -4.63]}, "after": {"whole_slab": [-5.77, -4.76], "upper_half": [-5.77, -3.83]}}, "HSE06": {"before": {"whole_slab": [-5.95, -4.39], "upper_half": [-5.95, -4.39]}, "after": {"whole_slab": [-6.12, -4.56], "upper_half": [-6.12, -3.59]}}}, "rise_of_the_vacuum_level_over_the_held_atoms'_potential": {"r²SCAN+rVV10": 0.29, "RPBE": 0.25, "rev-vdW-DF2": 0.21, "HSE06": 0.33}}, "other_structures": {"others_that_r²SCAN+rVV10_relaxed_to_within_0.01_to_0.2_eV_a_cell": 0, "some_with_other_sites_or_bonds (which needn't be the next lowest)": [{"r²SCAN+rVV10_energy_above_this_one_eV_a_cell": 0.96, "added_atoms": "7 S bonded to 1 C and 1 Si; 1 S bonded to 1 C and 2 Si. Broken bonds of the surface's own: 1."}]}, "structure": {"about": "Relaxed in r²SCAN+rVV10, in Cartesian Å, and without its 64 deepest atoms.", "cell": [[10.652, 0.0, 0.0], [0.0, 10.068, 0.0], [0.0, 0.0, 29.0]], "added": ["S 2.57 9.56 12.53", "S 7.90 9.56 12.53", "S 2.76 4.53 12.53", "S 4.63 6.98 12.53", "S 9.96 6.98 12.53", "S 8.09 4.53 12.53", "S 0.70 1.94 12.53", "S 6.02 1.94 12.53"], "others": ["Si 10.61 5.09 11.36", "Si 5.28 5.09 11.36", "Si 5.37 0.06 11.36", "Si 0.05 0.06 11.36", "Si 1.95 7.62 11.31", "Si 7.28 7.62 11.31", "Si 3.38 2.58 11.31", "Si 8.71 2.58 11.31", "C 1.83 5.59 11.31", "C 7.15 5.59 11.31", "C 3.50 0.55 11.31", "C 8.83 0.55 11.31", "C 5.42 8.12 11.30", "C 0.10 8.12 11.30", "C 5.23 3.09 11.30", "C 10.56 3.09 11.30", "C 4.46 5.63 9.73", "C 9.79 5.63 9.73", "C 0.87 0.60 9.73", "C 6.19 0.60 9.73", "Si 4.50 7.54 9.72", "Si 9.83 7.54 9.72", "Si 0.83 2.51 9.72", "Si 6.16 2.51 9.72", "Si 2.67 5.03 9.71", "Si 8.00 5.03 9.71", "Si 2.66 10.06 9.71", "Si 7.98 10.06 9.71", "C 2.60 3.14 9.71", "C 2.73 8.17 9.71", "C 8.05 8.17 9.71", "C 7.93 3.14 9.71", "Si 0.01 5.02 8.19", "Si 5.34 5.02 8.19", "Si 10.65 10.05 8.19", "Si 5.32 10.05 8.19", "Si 1.80 7.54 8.18", "Si 7.13 7.54 8.18", "Si 3.53 2.50 8.18", "Si 8.85 2.50 8.18", "C 1.79 5.65 8.18", "C 7.11 5.65 8.18", "C 3.54 0.62 8.18", "C 8.87 0.62 8.18", "C 0.03 8.17 8.17", "C 5.36 8.17 8.17", "C 10.63 3.13 8.17", "C 5.30 3.13 8.17"]}, "beyond_DFT": {"method": "The RPA is exact exchange and the random-phase approximation's correlation on PBEsol's orbitals, in our DFT code, as single points without spin on the r²SCAN+rVV10 structures, and rSE adds renormalised single excitations. The slabs have one shifted k-point, or 2×2 where that needed a large correction, and 10 Å or more of vacuum, and the response a cutoff of 200 eV, with our DFT code's own corrections for the mesh and that cutoff. A 2×2 mesh moved three such energies by at most 2%, and six with large corrections by 1 to 22% (about 0.02 eV at most). 400 eV moved three on Si(100) by about 1%. These values haven't been checked against measurements.", "k_mesh": "1×1", "reaction": "H₂S(g) → S(surface) + H₂(g)", "mean_from_the_starting_surface_eV": {"RPA": -1.32, "RPA+rSE": -1.44}}, "run_times": ["r²SCAN+rVV10 relaxation of the starting surface in our DFT code, with other functionals' single points (112 atoms): 855 s on 16 vCPUs (Intel Xeon).", "r²SCAN+rVV10 relaxations of a gas in our DFT code, with other functionals' single points, 7 runs (1 to 3 atoms): 29 to 835 s each on 8 vCPUs (AMD EPYC, AMD EPYC 9755).", "relaxations with the treatment undone, on the learned potential PET-MAD-S (1.6): 30 s on 16 vCPUs (AMD EPYC 9755).", "r²SCAN+rVV10 relaxations of the surfaces that products leave behind, in our DFT code, with other functionals' single points, 2 runs (111 to 118 atoms): 4,092 to 6,740 s each on 16 vCPUs (Intel Xeon, Intel Xeon 6975P-C).", "HSE06 single points in our DFT code, from r²SCAN+rVV10's states, 2 runs (112 to 120 atoms): 55 to 134 s each on one H100.", "basin hopping on the learned potentials PET-MAD-XS and PET-MAD-S (1.6), 3 runs (120 atoms): 1,684 to 2,658 s each on 16 vCPUs (AMD EPYC, Intel Xeon).", "r²SCAN+rVV10 relaxations of a coverage's candidates in our DFT code, with other functionals' single points (120 atoms): 3,022 s on 16 vCPUs (AMD EPYC 9755).", "relaxations with a learned potential, and not DFT (120 atoms): 1 s on one shared H100.", "the RPA on PBEsol's orbitals, in our DFT code, 4 runs (2 to 120 atoms): 11 to 53 s each on one H100."]}